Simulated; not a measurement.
{"material": "amorphous Ge₄₅Sb₁₈Se₃₇", "family": "infrared chalcogenide glasses", "design": {"base": "Ge", "second": "Sb", "second_percent": 18, "third": "Se", "third_percent": 37, "fourth": null, "fourth_percent": 0}, "nominal_atomic_percent": {"Ge": 45.0, "Sb": 18.0, "Se": 37.0}, "method": "One cell of this glass, which learned potentials quenched from the melt and DFT then relaxed. One cell's values scatter about the glass's. The melts were cooled under a load, which was chosen to bring six trial glasses near their measured densities. So fast a quench leaves more disorder than a real glass has, and the composition may really crystallise or unmix. VASP then calculated the cells in r²SCAN+rVV10 at one k-point, without spin. A cell counts as relaxed if no force is over 0.15 eV/Å. A learned potential proposes how the ions follow a strain or a field, and directions in which it slides are pinned. That can leave one cell's modulus a fifth too high. The moduli are Voigt's averages, an upper bound. Neighbours are counted within 0.4 Å of the sum of their covalent radii but not across four-membered rings, and their means are over the atoms. The mean bond length averages each kind of bond's median. The formation energy is from the elements' crystals and molecules, whose runs had their own cutoff and k-meshes, with no correction. The electrons' responses are plain r²SCAN's. The spectrum is of independent electrons on a finer mesh, with the empty bands raised by HSE06's shift. Tauc's line is fitted where α is 100,000 to 400,000 per cm. The index is at 1550 nm, from that spectrum alone. The index leaves out the defects' absorption, below the Tauc gap or under 0.25 eV in r²SCAN. A nearly gapless cell's index can be a fifth from the others'.", "check_against_measurements": {"summary": "Against measurements on chalcogenide films and glasses, this method's mean error, and its root-mean-square error in a change, were: density 3% low and 4% (32 cases, and 1 with no value); Young's modulus 14% low and 20% (32 cases); index 7% high and 11% (18 cases); dielectric constant κ 4% high and 24% (8 cases, and 2 with no value); Tauc gap 22% low and 29% (27 cases). Over amorphous materials of all sorts, they were 1% high and 2% for 50 bond lengths, and 1% high and 13% for 53 coordination numbers. Between like materials the Tauc gap did no better than predicting no change. There were too few cases to judge dielectric constant κ. No formation energy or thermal conductivity was compared.", "properties": {"density": {"bar": "met", "least_change_taken_as_resolved": "10%"}, "Young's modulus": {"bar": "missed, with an error in a change of 20%, against a bar of 13% and 44% for predicting no change", "least_change_taken_as_resolved": "22%"}, "refractive index": {"bar": "missed, with an error in a change of 11%, against a bar of 3.5% and 22% for predicting no change", "least_change_taken_as_resolved": "13%"}, "mean bond length": {"bar": "missed, with an error in a change of 2.7% among films, against a bar of 2% and 22% for predicting no change", "least_change_taken_as_resolved": "4%"}, "mean coordination number": {"bar": "missed, with an error in a change of 13% (15% among films), against a bar of 10% and 69% for predicting no change", "least_change_taken_as_resolved": "17%"}}, "failed": {"Tauc gap, between like materials": "an error in a change of 29%, against a bar of 9% and 24% for predicting no change"}}, "atoms_in_the_cell": {"Ge": 45, "Sb": 18, "Se": 37}, "density_g_per_cm3": 5.101, "youngs_modulus_gpa": 34.462, "mean_coordination": 3.18, "mean_bond_length_angstrom": 2.54, "formation_energy_ev_per_atom": -0.04, "refractive_index": 4.541, "tauc_gap_ev": 0.475, "bulk_modulus_gpa": 24.127, "shear_modulus_gpa": 13.654, "hse06_gap_between_levels_at_gamma_ev": 0.741, "failures": ["It gave no response to a field. Its ε∞ was very uneven or far too large, as a level in the gap can make it, and is left out."], "structure_from_the_learned_potential": {"cubic_cell_side_angstrom": 13.965, "positions_angstrom": {"Ge": [[7.527, 2.785, 2.487], [7.185, 3.832, 12.87], [4.334, 12.814, 0.382], [0.033, 3.303, 1.576], [3.568, 4.895, 0.334], [1.833, 10.771, 2.276], [4.226, 5.453, 11.982], [5.863, 9.633, 5.561], [4.035, 9.598, 2.102], [1.608, 0.874, 9.434], [6.285, 2.118, 0.401], [6.546, 13.875, 13.299], [7.28, 5.228, 6.119], [5.504, 11.474, 10.304], [4.1, 0.803, 8.821], [7.486, 10.639, 0.119], [13.637, 11.389, 10.865], [0.127, 4.958, 5.994], [8.55, 0.424, 11.735], [13.48, 3.69, 8.059], [12.241, 12.695, 9.253], [12.821, 12.213, 5.041], [10.899, 10.986, 5.974], [10.807, 9.044, 0.369], [9.005, 10.861, 12.081], [4.079, 10.865, 7.202], [12.859, 4.702, 11.779], [11.974, 3.746, 3.076], [9.277, 2.697, 12.36], [2.454, 13.569, 12.761], [1.522, 10.842, 7.717], [3.008, 8.939, 11.03], [5.875, 12.868, 2.551], [4.015, 7.359, 3.029], [2.41, 13.174, 2.258], [9.627, 12.518, 8.849], [13.612, 11.259, 13.361], [11.649, 7.82, 6.916], [13.833, 12.647, 7.235], [5.355, 5.699, 1.804], [1.264, 5.487, 1.016], [10.694, 3.929, 10.772], [6.512, 13.817, 4.786], [8.128, 8.37, 5.388], [9.949, 6.228, 7.963]], "Sb": [[13.747, 6.907, 13.134], [10.637, 8.746, 4.563], [0.939, 1.306, 3.293], [2.418, 2.219, 12.309], [13.672, 10.004, 3.768], [12.273, 0.117, 3.197], [4.794, 10.242, 13.564], [13.579, 2.399, 13.042], [3.686, 2.37, 0.955], [0.603, 9.219, 9.682], [9.629, 4.338, 1.814], [3.517, 4.558, 7.308], [7.404, 6.242, 0.063], [5.946, 4.004, 10.516], [4.239, 1.291, 4.589], [2.179, 12.219, 10.497], [11.148, 2.304, 8.614], [0.323, 7.253, 7.377]], "Se": [[6.008, 10.422, 3.191], [8.332, 1.321, 4.123], [0.388, 13.407, 0.07], [8.095, 10.763, 9.862], [1.652, 6.958, 2.886], [13.012, 5.678, 9.417], [5.686, 4.007, 3.512], [5.301, 1.474, 10.828], [8.458, 0.598, 9.337], [1.406, 9.801, 0.083], [12.537, 0.838, 10.34], [11.472, 9.916, 8.097], [1.798, 3.568, 9.031], [8.762, 9.194, 1.583], [9.01, 12.347, 6.54], [11.827, 2.105, 4.807], [5.0, 2.325, 7.065], [9.347, 5.813, 10.249], [7.981, 6.39, 4.055], [5.464, 12.796, 8.11], [11.905, 7.1, 1.067], [2.205, 4.206, 5.122], [9.639, 4.276, 6.682], [12.571, 5.684, 4.34], [7.832, 7.401, 7.611], [4.523, 7.573, 5.356], [3.308, 12.782, 4.596], [10.315, 2.197, 0.456], [7.966, 12.806, 1.116], [11.884, 11.069, 1.062], [10.314, 12.842, 12.226], [0.876, 0.799, 7.095], [2.46, 6.492, 10.795], [1.287, 9.276, 5.76], [10.521, 9.029, 11.994], [4.78, 9.359, 9.159], [5.807, 7.266, 12.217]]}}, "structure_relaxed_by_dft": {"cubic_cell_side_angstrom": 13.974, "positions_angstrom": {"Ge": [[7.494, 2.823, 2.492], [7.214, 3.838, 12.867], [4.247, 12.849, 0.577], [0.052, 3.321, 1.535], [3.599, 4.975, 0.363], [1.843, 10.772, 2.396], [4.216, 5.494, 12.017], [5.981, 9.694, 5.684], [4.09, 9.697, 2.2], [1.297, 0.87, 9.628], [6.302, 2.111, 0.377], [6.501, 13.852, 13.246], [7.431, 5.127, 6.148], [5.147, 11.39, 10.252], [3.916, 0.788, 8.831], [7.499, 10.677, 0.116], [13.633, 11.297, 10.907], [0.155, 4.952, 5.923], [8.501, 0.448, 11.706], [13.502, 3.711, 8.001], [12.198, 12.603, 9.28], [12.771, 12.177, 5.058], [10.846, 10.91, 5.966], [10.83, 9.05, 0.354], [9.004, 10.928, 12.088], [3.9, 10.875, 7.066], [12.916, 4.733, 11.7], [11.977, 3.759, 3.034], [9.312, 2.684, 12.371], [2.551, 13.7, 12.784], [1.418, 10.818, 7.787], [2.854, 8.896, 11.016], [6.015, 12.947, 2.526], [4.099, 7.434, 3.055], [2.354, 13.169, 2.303], [9.566, 12.483, 8.868], [13.694, 11.297, 13.399], [11.814, 7.793, 6.925], [13.77, 12.615, 7.247], [5.407, 5.799, 1.776], [1.288, 5.545, 1.032], [10.739, 3.915, 10.781], [6.537, 13.865, 4.8], [8.182, 8.302, 5.298], [10.084, 6.259, 8.013]], "Sb": [[13.783, 6.922, 13.08], [10.725, 8.636, 4.602], [0.943, 1.313, 3.295], [2.448, 2.353, 12.287], [13.677, 9.941, 3.777], [12.272, 0.098, 3.212], [4.729, 10.336, 13.657], [13.608, 2.449, 13.0], [3.679, 2.436, 0.971], [0.45, 9.105, 9.692], [9.607, 4.355, 1.8], [3.565, 4.506, 7.169], [7.459, 6.274, 13.966], [5.928, 4.01, 10.542], [4.229, 1.288, 4.606], [2.1, 12.316, 10.532], [11.197, 2.295, 8.592], [0.505, 7.229, 7.311]], "Se": [[6.071, 10.527, 3.268], [8.305, 1.443, 4.214], [0.46, 13.463, 0.096], [7.992, 10.868, 9.924], [1.718, 6.989, 2.937], [13.068, 5.71, 9.401], [5.63, 4.054, 3.458], [5.299, 1.487, 10.812], [8.463, 0.614, 9.29], [1.485, 9.83, 0.17], [12.631, 0.755, 10.34], [11.45, 9.872, 8.088], [1.82, 3.612, 8.898], [8.796, 9.223, 1.584], [8.922, 12.216, 6.545], [11.856, 2.128, 4.799], [5.008, 2.226, 7.042], [9.371, 5.8, 10.262], [8.169, 6.223, 4.055], [5.284, 12.737, 8.11], [11.901, 7.055, 0.98], [2.196, 4.031, 5.05], [9.864, 4.25, 6.776], [12.644, 5.717, 4.25], [7.947, 7.367, 7.561], [4.683, 7.57, 5.367], [3.14, 12.868, 4.745], [10.306, 2.154, 0.493], [8.036, 12.861, 1.081], [11.925, 11.085, 1.053], [10.314, 12.914, 12.212], [0.87, 0.745, 7.205], [2.362, 6.438, 10.886], [1.378, 9.272, 5.716], [10.544, 9.101, 11.983], [4.538, 9.289, 9.059], [5.821, 7.311, 12.17]]}}, "run_times": ["melt and quench on a learned NEP in LAMMPS, and an anneal on PET-MAD-S 1.6, 6 runs (100 atoms): 1,100 to 1,504 s each on 4 vCPUs (AMD EPYC).", "r²SCAN+rVV10 relaxation in VASP, 6 runs (100 atoms): 547 to 1,253 s each on 16 vCPUs (AMD EPYC, Intel Xeon).", "r²SCAN response to a field in VASP, with no result: 120 s on 16 vCPUs (AMD EPYC).", "r²SCAN+rVV10 elastic constants in VASP, 6 runs (100 atoms): 583 to 1,071 s each on 16 vCPUs (AMD EPYC, Intel Xeon).", "HSE06 levels in VASP, 4 runs (100 atoms): 107 to 168 s each on 16 vCPUs (AMD EPYC, Intel Xeon).", "r²SCAN optical spectrum in VASP, 4 runs (100 atoms): 533 to 1,524 s each on 16 vCPUs (AMD EPYC).", "r²SCAN response to a field in VASP, 3 runs (100 atoms): 3,348 to 4,710 s each on 16 vCPUs (AMD EPYC).", "r²SCAN+rVV10 force constants in VASP, 3 runs (100 atoms): 516 to 1,012 s each on 16 vCPUs (AMD EPYC)."]}